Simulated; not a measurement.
{"title": "H₃PO₄ breaking the last Si–O back bond of (*O)Si(OH)₃, on α-quartz SiO₂(0001) with 9.7 geminal silanols per nm² (after 1 H₂O)", "sort": "cleavage of the last back bond", "process": "chemical etching, by neutral molecules or atoms in a vacuum, with no ions, light or solvent", "equation": "(*O)Si(OH)₃ + H₃PO₄(g) → *OH + Si(OH)₃(OPO(OH)₂)(g)", "notation": "A star marks an atom that is bound to the rest of the solid, a dot a dangling bond, and (g) one molecule or atom in the gas.", "surface": "α-quartz SiO₂(0001) with 9.7 geminal silanols per nm². The surface had already been through (*O)₂Si(OH)₂ + H₂O(g) → (*O)Si(OH)₃ + *OH. Each earlier step gave the lowest such product that a search found, whatever its barrier.", "molecules": ["H₃PO₄, phosphoric acid"], "series": [{"series": "A molecule breaks one of a surface atom's bonds (the proton's relay: none; the surface: α-quartz SiO₂(0001) with 9.7 geminal silanols per nm²; the site: 1; the bond: to *O (a back bond); the atom's end groups: (OH)₃; the atom's bonds to the solid: 1; the earlier steps: 1 × H₂O)", "what_changes": "the etchant", "here": "H₃PO₄"}, {"series": "A molecule breaks one of a surface atom's bonds (the etchant: H₃PO₄; the proton's relay: none; the surface: α-quartz SiO₂(0001) with 9.7 geminal silanols per nm²; the site: 1; the atom's end groups at first: (OH)₂; the kind of bond: one to the solid; the earlier steps' gas: H₂O)", "what_changes": "the number of earlier steps on that atom", "here": "1, (*O)Si(OH)₃, bond to *O (a back bond)"}], "method": {"slab": "The slab was cut from the bulk crystal, with five planes of Si. Its lowest layers are held at the bulk's places, and their cut bonds are capped with OH. Its top was annealed with the learned potential PET-MAD-S 1.6, and r²SCAN+rVV10 then chose among several forms. For this record DFT relaxed all but the 56 held atoms of the slab's 150 (Si₃₅H₃₀O₈₅), in a periodic cell of 12.88 by 12.88 Å at 120° (1.44 nm²) that is 27.5 Å high. The cell's sides and the held atoms' places were set beforehand, with our DFT code, another plane-wave PAW code.", "dft": "Plane-wave PAW DFT in VASP 6.6.1, with a cutoff of 500 eV, the Γ point alone, Gaussian smearing of 0.01 eV and a dipole correction. Each gas is one molecule in a box, at the same cutoff. The PAW datasets are VASP's H_GW, O_GW_new, P_h and Si, whose projectors are applied in real space on slabs. Structures were converged on r²SCAN+rVV10's own forces, to 0.03 eV/Å unless a doubt says otherwise, by our optimiser, in which a learned potential only chooses the next point. Each energy is then a single point from a fresh start, with its total moment held at a whole number. Where a closed shell on a slab had orbitals that polarise easily, or a narrow gap, a start with opposed moments was tried too, and a triplet if that won, if the gap was narrow or, in r²SCAN+rVV10, if one atom had filled and empty levels close together. A molecule with a small gap was tried at other total moments. Other methods began from r²SCAN+rVV10's moments, and on a slab kept an open shell's total. The lowest state is given, and that search can miss a lower one. The values in HSE06-D3(BJ), rev-vdW-DF2 and RPBE are such single points on r²SCAN+rVV10's structures, and not those methods' own minima or saddles. RPBE has no dispersion term, so can put a state that dispersion binds, as it does a large adsorbed molecule, far too high. The values on a finer k-mesh are single points on the same structures. Short launches in RPBE start each run, seed its spins, and print the charges of r²SCAN+rVV10's orbitals, which they then hold still. Their energies and forces, of which VASP can warn, aren't used. HSE06's exact exchange is on VASP's coarser grid (PRECFOCK = Fast), which by an estimate puts about 1% of such cases off by 0.02 to 0.05 eV, or over 10% of a small value.", "search": "Paths were searched with the potential PET-MAD (PET-MAD-S 1.6, learned from r²SCAN without spin), with D3(BJ) added. From 1 choice of reacting atoms it relaxed 245 poses with the bonds half made, tried to climb from 29 of them to saddles, and drove the bonds from 16 other starts, and found 30 paths, repeats included. 4 of the lowest paths were then tried in DFT. The record gives one that runs downhill from the gas if there is one, and otherwise the lowest, preferring those without side reactions. Each saddle has a negative curvature in DFT, and was followed down on both sides. A lower path, or another reaction altogether, may exist. Any barrier between the gas and the path's start wasn't searched for in DFT. Beside those counts, a second search from 40 new starts, with another learned potential, offered DFT no further path. The lowest product was also sought by a second search, from new starts.", "clusters": "A value “on a cluster” is the slab's in HSE06-D3(BJ), plus the named method's less HSE06-D3(BJ)'s on H9O8PSi2, which is cut from each structure around the reacting atoms, with H on its 3 cut bonds. A gas is its own cluster. Those runs are PySCF's, all-electron and scalar-relativistic (X2C), with density fitting and no counterpoise correction. The functionals are in x2c-TZVPPall with added diffuse functions, and the VV10 and rVV10 terms are evaluated on densities that were converged without them. CCSD(T) is on restricted Hartree–Fock orbitals in x2c-TZVPPall, with a frozen core, and without the empty natural orbitals that MP2 and HSE06 hardly fill. MP2 adds those orbitals and the step to x2c-QZVPPall with diffuse functions, without extrapolating. Whatever the cluster leaves out, such as most of a molecule's binding by dispersion, stays the hybrid's. As a test of the cut, the change from r²SCAN+rVV10 to HSE06-D3(BJ) in the barrier differs by 0.06 eV between cluster and slab, or 5% of that value. In six steps of deposition, ωB97M-V's values on a cluster lay a mean 0.07 eV (6%) from its values on the whole slab in our DFT code, mostly binding more, and 0.19 eV (25%) for one adsorption.", "zero_point_terms": "They are harmonic, from the vibrations of 17 atoms at and around the reacting bonds, with all the others held. DFT's are from central differences of 0.03 Å, which soften the turning of an X–H, so that a free H₂'s or HF's reads up to about 200i cm⁻¹. "}, "known_errors": ["Where 17 saddles from the same search were set against experiments, mostly for small molecules on silicon and metals, r²SCAN+rVV10's energy from the gas was off by 0.38 eV on average (70% of their mean size), and too low in 16. Against seven measured activation energies of eliminations from silanes, halodisilanes and germanes in the gas, r²SCAN+rVV10 with zero-point terms was off by 0.18 eV on average (8%), and missed our mark on the changes between like reactions (0.28 eV off, or about 100% of their mean size). On those molecules ωB97M-V (7%) and CCSD(T) (5%) met our marks. The highest step of one atom's removal didn't predict the measured activation energies of eight whole etches of Si and SiO₂, and missed our mark. Three of those, all by halogens or their atoms, had a stage for which no path to a stable product was found, and the other five were off by 0.8 eV on average (about 80%). These checks, and any counts of repeated searches, are from calculations in our DFT code, another code. The quickest 26 of 28 steps that were searched afresh in both codes had the same sort of outcome, though in one a search found only a part of the path. Their r²SCAN+rVV10 barriers and other energies differed by a mean 0.018 eV (under 2%), and by at most 0.05 eV but for two reaction energies (0.13 and 0.28 eV), whose searches probably found different products. The other 2 weren't compared.", "In a random 44 steps with a whole barrier, a harder search from another seed moved that by a mean 0.04 eV (3%), and lowered no highest saddle by over 0.05 eV, but in two it found only a barrier 0.3 or 0.5 eV (5 or 48%) higher. Of eight with a partial or stray path, it lowered one by 1.05 eV (75% of those barriers' mean). Of 11 with no barrier, it gave a saddle in one. ", "Energies are electronic ones, extrapolated to no smearing, with no zero-point, thermal or entropy terms and no spin–orbit coupling. They hold for this slab and coverage, and the slab's size wasn't varied for this case.", "A surface that earlier steps prepared may not be in its lowest form. "], "doubts": ["Some of these results are doubtful; see the notes after them."], "reacting_bonds": {"mechanism_searched": "The reacting Si atom gains OPO(OH)₂, and the O atom from which it parts gains H.", "site_and_mechanism": "directly", "bonds_to_form": ["Si85–O152", "O78–H156"], "bonds_to_break": ["O153–H156", "Si85–O78"]}, "outcome": "One saddle was found on the path. The step's largest rise is from the adsorbed complex to the products apart.", "values": [{"quantity": "barrier", "definition": "The energy of the saddle less that of the adsorbed complex. The path itself starts 1.33 eV above the latter, and no barrier between those two was calculated.", "eV": {"r²SCAN+rVV10": 1.4, "CCSD(T) on a cluster": 1.62, "HSE06-D3(BJ)": 1.58, "rev-vdW-DF2": 1.5, "RPBE": 2.53, "ωB97M-V on a cluster": 1.56, "r²SCAN+rVV10 on a finer k-mesh": 1.4}, "agreement": "The slab's 3 methods with dispersion span 0.18 eV, or 13% of r²SCAN+rVV10's value.", "zero_point_term_to_add_eV": {"r²SCAN+rVV10": -0.05}}, {"quantity": "saddle's energy from the gas", "definition": "The energy of the saddle less that of the reactants apart. It's negative where the saddle lies below the gas's level.", "eV": {"r²SCAN+rVV10": 0.18, "CCSD(T) on a cluster": 0.47, "HSE06-D3(BJ)": 0.39, "rev-vdW-DF2": 0.37, "RPBE": 2.11, "ωB97M-V on a cluster": 0.4, "r²SCAN+rVV10 on a finer k-mesh": 0.18}, "agreement": "The slab's 3 methods with dispersion agree on the sign, and span 0.21 eV, or 117% of r²SCAN+rVV10's value. RPBE, without dispersion, has the same sign as r²SCAN+rVV10.", "zero_point_term_to_add_eV": {"r²SCAN+rVV10": 0.02}}, {"quantity": "reverse barrier", "definition": "The energy of the saddle less that of the path's end.", "eV": {"r²SCAN+rVV10": 1.19, "CCSD(T) on a cluster": 1.34, "HSE06-D3(BJ)": 1.28, "rev-vdW-DF2": 1.21, "RPBE": 1.99, "ωB97M-V on a cluster": 1.29, "r²SCAN+rVV10 on a finer k-mesh": 1.19}, "agreement": "The slab's 3 methods with dispersion span 0.09 eV, or 8% of r²SCAN+rVV10's value.", "zero_point_term_to_add_eV": {"r²SCAN+rVV10": -0.07}}, {"quantity": "largest rise", "definition": "Each method's own largest rise from one state to a later one, between the reactants and the products, among the states that it calculated. In r²SCAN+rVV10 it's from the adsorbed complex to the products apart.", "eV": {"r²SCAN+rVV10": 1.83, "CCSD(T) on a cluster": 1.72, "HSE06-D3(BJ)": 1.76, "rev-vdW-DF2": 1.64, "RPBE": 2.53, "ωB97M-V on a cluster": 1.72, "r²SCAN+rVV10 on a finer k-mesh": 1.83}, "agreement": "The slab's 3 methods with dispersion span 0.19 eV, or 10% of r²SCAN+rVV10's value.", "zero_point_term_to_add_eV": {"r²SCAN+rVV10": -0.06}}, {"quantity": "adsorption energy", "definition": "The energy of the adsorbed complex less that of the reactants apart. It's negative where the gas binds, before it reacts. Only places near the reacting sites were searched.", "eV": {"r²SCAN+rVV10": -1.22, "CCSD(T) on a cluster": -1.15, "HSE06-D3(BJ)": -1.18, "rev-vdW-DF2": -1.13, "RPBE": -0.42, "ωB97M-V on a cluster": -1.15, "r²SCAN+rVV10 on a finer k-mesh": -1.22}, "agreement": "The slab's 3 methods with dispersion agree on the sign, and span 0.09 eV, or 7% of r²SCAN+rVV10's value. RPBE, without dispersion, has the same sign as r²SCAN+rVV10.", "zero_point_term_to_add_eV": {"r²SCAN+rVV10": 0.07}}, {"quantity": "reaction energy", "definition": "The energy of the products apart less that of the reactants apart. It's negative where the step releases energy. The surface after was relaxed from this path's end, and may not be in its lowest form.", "eV": {"r²SCAN+rVV10": 0.61, "CCSD(T) on a cluster": 0.57, "HSE06-D3(BJ)": 0.57, "rev-vdW-DF2": 0.5, "RPBE": -0.23, "ωB97M-V on a cluster": 0.56, "r²SCAN+rVV10 on a finer k-mesh": 0.61}, "agreement": "The slab's 3 methods with dispersion agree on the sign, and span 0.11 eV, or 18% of r²SCAN+rVV10's value. RPBE, without dispersion, has the opposite sign to r²SCAN+rVV10.", "zero_point_term_to_add_eV": {"r²SCAN+rVV10": 0.01}}, {"quantity": "reaction energy before anything leaves", "definition": "The energy of the path's end less that of the reactants apart.", "eV": {"r²SCAN+rVV10": -1.02, "CCSD(T) on a cluster": -0.87, "HSE06-D3(BJ)": -0.89, "rev-vdW-DF2": -0.85, "RPBE": 0.12, "ωB97M-V on a cluster": -0.89, "r²SCAN+rVV10 on a finer k-mesh": -1.02}, "agreement": "The slab's 3 methods with dispersion agree on the sign, and span 0.17 eV, or 17% of r²SCAN+rVV10's value. RPBE, without dispersion, has the opposite sign to r²SCAN+rVV10.", "zero_point_term_to_add_eV": {"r²SCAN+rVV10": 0.09}}, {"quantity": "desorption energy of what leaves", "definition": "The energy of the products apart less that of the path's end. It includes the surface's relaxation afterwards, and no barrier to it was searched for.", "eV": {"r²SCAN+rVV10": 1.62, "CCSD(T) on a cluster": 1.45, "HSE06-D3(BJ)": 1.46, "rev-vdW-DF2": 1.35, "RPBE": -0.34, "ωB97M-V on a cluster": 1.45, "r²SCAN+rVV10 on a finer k-mesh": 1.62}, "agreement": "The slab's 3 methods with dispersion agree on the sign, and span 0.27 eV, or 17% of r²SCAN+rVV10's value. RPBE, without dispersion, has the opposite sign to r²SCAN+rVV10.", "zero_point_term_to_add_eV": {"r²SCAN+rVV10": -0.08}}], "rate_constants": {"about": "log₁₀ of rates in s⁻¹ over one saddle at one site, by harmonic transition-state theory. Each takes its method's energies, and r²SCAN+rVV10's quantum vibrations of the atoms that the zero-point terms cover, with those under 50 cm⁻¹ raised to that. The spread is that of the methods with dispersion. It isn't the whole error, since tunnelling, other paths, anharmonic motion and the other atoms' entropy are left out. None is given where a barrier is too low for the theory, or from a molecule that the method binds by under 3kT. They haven't been checked against measurements, and aren't rates of growth or etching.", "tables": [{"of": "From the gas over the saddle. It's for a free site and an ideal gas at 1 Torr, and holds while adsorbed molecules mostly desorb again. None is given where they would mostly fill the site. The products lie above this saddle, so the whole step can be far slower.", "rates": [{"celsius": 250, "log10_per_second": {"r²SCAN+rVV10": -3.9, "CCSD(T) on a cluster": -6.8, "HSE06-D3(BJ)": -6.0, "rev-vdW-DF2": -5.8, "RPBE": -22.6, "ωB97M-V on a cluster": -6.1}, "spread_in_decades": 2.9}, {"celsius": 600, "log10_per_second": {"r²SCAN+rVV10": -3.3, "CCSD(T) on a cluster": -5.0, "HSE06-D3(BJ)": -4.5, "rev-vdW-DF2": -4.4, "RPBE": -14.4, "ωB97M-V on a cluster": -4.6}, "spread_in_decades": 1.7}]}, {"of": "From the adsorbed complex over the saddle. The molecule can desorb instead, so this doesn't rank gases by how readily they react. The products lie above this saddle, so the whole step can be far slower.", "rates": [{"celsius": 25, "log10_per_second": {"r²SCAN+rVV10": -11.8, "CCSD(T) on a cluster": -15.4, "HSE06-D3(BJ)": -14.7, "rev-vdW-DF2": -13.4, "RPBE": -30.8, "ωB97M-V on a cluster": -14.4}, "spread_in_decades": 3.6}, {"celsius": 250, "log10_per_second": {"r²SCAN+rVV10": -2.2, "CCSD(T) on a cluster": -4.3, "HSE06-D3(BJ)": -3.9, "rev-vdW-DF2": -3.1, "RPBE": -13.0, "ωB97M-V on a cluster": -3.7}, "spread_in_decades": 2.1}, {"celsius": 600, "log10_per_second": {"r²SCAN+rVV10": 2.9, "CCSD(T) on a cluster": 1.7, "HSE06-D3(BJ)": 1.9, "rev-vdW-DF2": 2.3, "RPBE": -3.6, "ωB97M-V on a cluster": 2.0}, "spread_in_decades": 1.2}]}, {"of": "Backwards from the path's end over the saddle. The molecule can desorb instead, so this doesn't rank gases by how readily they react.", "rates": [{"celsius": 25, "log10_per_second": {"r²SCAN+rVV10": -7.5, "CCSD(T) on a cluster": -10.1, "HSE06-D3(BJ)": -9.0, "rev-vdW-DF2": -7.9, "RPBE": null, "ωB97M-V on a cluster": -9.2}, "spread_in_decades": 2.6}, {"celsius": 250, "log10_per_second": {"r²SCAN+rVV10": 0.4, "CCSD(T) on a cluster": -1.0, "HSE06-D3(BJ)": -0.4, "rev-vdW-DF2": 0.2, "RPBE": null, "ωB97M-V on a cluster": -0.5}, "spread_in_decades": 1.4}, {"celsius": 600, "log10_per_second": {"r²SCAN+rVV10": 4.7, "CCSD(T) on a cluster": 3.8, "HSE06-D3(BJ)": 4.2, "rev-vdW-DF2": 4.5, "RPBE": null, "ωB97M-V on a cluster": 4.1}, "spread_in_decades": 0.9}]}]}, "notes": ["A separate search over sites and conformers found no product of this equation alone that lies more than 0.05 eV below this path's."], "states": {"about": "All of these are r²SCAN+rVV10's, unless a key names another method. An atom's number is its place in the cell, and a bonded neighbour is any atom within about 1.3 times the sum of the covalent radii, which at a saddle can be a mere contact. Energies count from the surface before the step, with any arriving gas far away. An imaginary wavenumber is from DFT's curvature along a direction that the optimiser's model gave, so its size is roughly a lower limit. Stiff vibrations are the harmonic ones above 1300 cm⁻¹, of the atoms around the reacting bonds alone. A slab's gap and edges are those of the whole thin slab at its k-points, surface states and underside included, so they aren't the material's own. Where a molecule has no bound empty level, its LUMO is a state of its box. The dipole is the whole cell's, and is positive where its positive end is on top. Bader's charges are from VASP's smooth valence density, in basins that critic2 found, and in tests lay up to 0.23 e from those of our DFT code (about 6% of Si's, and 10% of H's). ", "in_order": [{"state": "the surface before the step", "is": "a minimum", "lengths_Å": {"Si85–O78": 1.63}, "stiff_vibrations_per_cm": [3459, 3663, 3856], "bonded_neighbours_Å": {"O78": "Si66 1.63, Si85 1.63", "Si85": "O140 1.62, O120 1.63, O148 1.63, O78 1.63"}, "bader_charges_e": {"O78": -1.63, "Si85": 3.23}, "gap_eV": {"r²SCAN+rVV10": 6.3, "HSE06-D3(BJ)": 7.48}, "band_edges_from_the_vacuum_eV": {"r²SCAN+rVV10": {"highest_filled": -7.94, "lowest_empty": -1.64}, "HSE06-D3(BJ)": {"highest_filled": -8.87, "lowest_empty": -1.38}}, "dipole_e_Å": 0.17, "angles_deg": {"Si85–O78–Si66": 146}}, {"state": "the arriving gas", "is": "a molecule of PH₃O₄", "lengths_Å": {"O153–H156": 0.96}, "stiff_vibrations_per_cm": [1322, 3795, 3797, 3801], "bonded_neighbours_Å": {"O152": "P151 1.46", "O153": "H156 0.96, P151 1.58", "H156": "O153 0.96"}, "bader_charges_e": {"O152": -1.48, "O153": -1.4, "H156": 0.66}, "homo_lumo_gap_eV": {"r²SCAN+rVV10": 6.86, "HSE06-D3(BJ)": 7.53}}, {"state": "the adsorbed complex", "is": "a minimum off the path, the lowest that was found with the gas whole, which may lie at another site", "energy_eV": -1.22, "lengths_Å": {"O153–H156": 1.0, "O152–H141": 1.63, "H156–O148": 1.66}, "stiff_vibrations_per_cm": [3146, 3444, 3472, 3575, 3606, 3801], "bonded_neighbours_Å": {"H141": "O134 0.99", "O148": "H150 0.98, Si85 1.63", "O152": "P151 1.48", "O153": "H156 1.00, P151 1.55", "H156": "O153 1.00"}, "bader_charges_e": {"H141": 0.72, "O148": -1.5, "O152": -1.48, "O153": -1.46, "H156": 0.71, "sum over the atoms from the gas": 0.01}, "gap_eV": {"r²SCAN+rVV10": 6.4, "HSE06-D3(BJ)": 7.58}, "dipole_e_Å": 0.19}, {"state": "the path's start", "is": "a minimum", "energy_eV": 0.1, "lengths_Å": {"Si85–O152": 1.73, "O78–H156": 1.7, "O153–H156": 1.01, "Si85–O78": 1.78}}, {"state": "the saddle", "is": "a saddle", "energy_eV": 0.18, "lengths_Å": {"Si85–O152": 1.7, "O78–H156": 1.23, "O153–H156": 1.2, "Si85–O78": 1.92}, "angles_deg": {"O78–Si85–O152": 94, "O153–H156–O78": 163, "Si85–O78–H156": 101}, "imaginary_wavenumber_per_cm": 493, "stiff_vibrations_per_cm": [1594, 3114, 3201, 3781, 3786, 3820], "bonded_neighbours_Å": {"O78": "H156 1.23, Si66 1.65, Si85 1.92", "Si85": "O140 1.65, O148 1.67, O152 1.70, O120 1.72, O78 1.92", "O152": "P151 1.54, Si85 1.70", "O153": "H156 1.20, P151 1.51", "H156": "O153 1.20, O78 1.23"}, "bader_charges_e": {"O78": -1.54, "Si85": 3.24, "O152": -1.58, "O153": -1.46, "H156": 0.67}, "gap_eV": {"r²SCAN+rVV10": 6.23, "HSE06-D3(BJ)": 7.35}, "dipole_e_Å": 0.41}, {"state": "the path's end", "is": "a minimum", "energy_eV": -1.02, "lengths_Å": {"Si85–O152": 1.65, "O78–H156": 0.97, "O153–H156": 2.28, "Si85–O78": 3.42}, "stiff_vibrations_per_cm": [3201, 3469, 3533, 3598, 3610, 3847], "bonded_neighbours_Å": {"O78": "H156 0.97, Si66 1.62", "Si85": "O140 1.62, O120 1.62, O148 1.64, O152 1.65", "O152": "P151 1.58, Si85 1.65", "O153": "P151 1.48", "H156": "O78 0.97"}, "bader_charges_e": {"O78": -1.5, "Si85": 3.22, "O152": -1.58, "O153": -1.49, "H156": 0.71}, "gap_eV": {"r²SCAN+rVV10": 6.21, "HSE06-D3(BJ)": 7.34}, "dipole_e_Å": 0.19}, {"state": "the surface after the step", "is": "a minimum", "lengths_Å": {"O78–H156": 0.98}, "stiff_vibrations_per_cm": [3426], "bonded_neighbours_Å": {"O78": "H156 0.98, Si66 1.63", "H156": "O78 0.98"}, "bader_charges_e": {"O78": -1.5, "H156": 0.7}, "gap_eV": {"r²SCAN+rVV10": 6.23, "HSE06-D3(BJ)": 7.41}, "band_edges_from_the_vacuum_eV": {"r²SCAN+rVV10": {"highest_filled": -8.13, "lowest_empty": -1.9}, "HSE06-D3(BJ)": {"highest_filled": -9.07, "lowest_empty": -1.65}}, "dipole_e_Å": -0.03}, {"state": "the leaving gas", "is": "a molecule of SiPH₅O₇", "lengths_Å": {"Si85–O152": 1.66}, "stiff_vibrations_per_cm": [3639, 3683, 3801, 3849, 3858], "bonded_neighbours_Å": {"Si85": "O148 1.61, O120 1.62, O140 1.64, O152 1.66", "O152": "P151 1.58, Si85 1.66", "O153": "P151 1.47"}, "bader_charges_e": {"Si85": 3.22, "O152": -1.58, "O153": -1.48}, "homo_lumo_gap_eV": {"r²SCAN+rVV10": 6.72, "HSE06-D3(BJ)": 7.43}}]}, "structures": {"about": "Positions in Å of the reacting groups and the atoms that hold them, with the vacuum along +z. The minima and saddles are r²SCAN+rVV10's. The slab is periodic in its plane, so two bonded atoms may be printed a cell apart.", "the path's start": "Si66 4.17 0.94 12.66; O78 3.73 0.12 14.00; Si85 3.11 0.56 15.61; O120 2.44 1.35 17.01; H127 1.75 0.87 17.47; O140 4.55 1.36 15.87; H147 4.57 1.76 16.75; O148 1.57 0.30 14.94; H150 0.77 0.52 15.42; P151 2.84 -2.27 15.90; O152 3.44 -0.95 16.38; O153 3.12 -2.41 14.38; O154 1.32 -2.39 16.15; O155 3.55 -3.36 16.72; H156 3.32 -1.52 13.95; H157 0.80 -2.36 15.30; H158 3.16 -4.25 16.42", "the saddle": "Si66 4.17 0.91 12.65; O78 3.76 0.06 14.01; Si85 3.06 0.58 15.71; O120 2.38 1.37 17.09; H127 1.77 0.85 17.60; O140 4.47 1.42 15.87; H147 4.50 1.88 16.72; O148 1.59 0.39 14.93; H150 0.78 0.60 15.39; P151 2.93 -2.25 15.85; O152 3.40 -0.91 16.45; O153 3.25 -2.26 14.38; O154 1.40 -2.45 16.10; O155 3.67 -3.31 16.71; H156 3.52 -1.15 14.02; H157 0.89 -2.43 15.25; H158 3.28 -4.19 16.46", "the path's end": "Si66 4.21 1.00 12.44; O78 3.97 -0.03 13.67; Si85 2.55 0.45 16.75; O120 2.18 1.58 17.86; H127 1.56 1.35 18.55; O140 3.97 0.93 16.13; H147 4.06 0.54 15.22; O148 1.39 0.28 15.60; H150 1.14 1.14 15.22; P151 2.69 -2.33 16.57; O152 2.64 -1.03 17.46; O153 3.57 -2.14 15.39; O154 1.20 -2.67 16.24; O155 3.13 -3.42 17.60; H156 3.33 -0.76 13.59; H157 0.94 -2.63 15.29; H158 3.02 -4.29 17.16"}, "notes_on_the_results": {"doubts": ["The path's start lies 1.33 eV above the adsorbed complex. No path up to it was converged, so a higher saddle may lie there.", "One of the potential's lowest adsorbed complexes reacted as DFT relaxed it, by this step or another, so there may be a way with no barrier."]}, "run_times": ["search for the lowest product with the learned potential PET-MAD and D3(BJ), 2 runs (150 to 158 atoms): 631 to 759 s each on 16 vCPUs (AMD EPYC).", "relaxations with the learned potential PET-MAD and D3(BJ) (150 atoms): 854 s on 8 vCPUs (Intel Xeon).", "search for the step's paths with the learned potential PET-MAD and D3(BJ) (158 atoms): 12,705 s on 16 vCPUs (AMD EPYC).", "starts for a second search with the learned potential PET-MAD and D3(BJ) (158 atoms): 806 s on 8 vCPUs (AMD EPYC).", "searches for saddles and their ends with a learned potential, and not DFT (158 atoms): 179 s on one shared H100.", "first guesses at the step's saddles with the learned potential PET-MAD and D3(BJ) (158 atoms): 627 s on 16 vCPUs (AMD EPYC).", "relaxations with a learned potential, and not DFT (144 atoms): 41 s on one shared H100.", "checks of the proposed structures with the learned potential PET-MAD and D3(BJ) (158 atoms): 144 s on 8 vCPUs (AMD EPYC).", "single points of a molecule or a capped cluster in HSE06-D3(BJ), ωB97M-V, r²SCAN+rVV10, in a triple-zeta basis, in PySCF, 4 runs (6 to 14 atoms): 23 to 99 s each on 8 vCPUs (AMD EPYC).", "CCSD(T) of a molecule or a capped cluster in a triple-zeta basis, with MP2 in a quadruple-zeta one, in PySCF, 3 runs (6 to 12 atoms): 13 to 112 s each on 8 vCPUs (AMD EPYC).", "single points of a molecule or a capped cluster in HSE06-D3(BJ), ωB97M-V, r²SCAN+rVV10, in a triple-zeta basis, in PySCF, 3 runs (20 atoms): 123 to 190 s each on 16 vCPUs (AMD EPYC).", "CCSD(T) of a molecule or a capped cluster in a triple-zeta basis, with MP2 in a quadruple-zeta one, in PySCF, 4 runs (14 to 20 atoms): 618 to 2,406 s each on 16 vCPUs (AMD EPYC)."]}